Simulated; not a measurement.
{"formula": "KCdNpBr6", "space_group": "P-31c", "property": "relaxed structure and formation energy", "method": {"name": "r²SCAN+U (U = 1 eV on Np)", "program": "dft", "known_error": "On 18 oxides and halides of Np and Pu in our tests, each left out of the fit of its elements' energies, it missed measured formation enthalpies by 0.04 eV per atom on average, but, partly against estimated enthalpies, it put some halides 0.05 to 0.27 too low."}, "notes": ["A learned potential took the relaxation's first steps, and DFT finished it. No distortion of lower symmetry was looked for, except any that an order of spins or orbitals brings, so the crystal may be unstable against one.", "The values with spin–orbit coupling rest on a further run, with no atom moved and the spins started along c. All the others leave it out.", "The hull is built from a list of measured and predicted phases of these elements, in the same method. Most of those were relaxed by a learned potential and then loosely by DFT, which in a few left the potential's cell as it was.", "The energies of the metals with a U, and of O₂, F₂ and Cl₂, each have a shift that is fitted to measured formation enthalpies.", "In our tests on halides, partly against estimated enthalpies, the method favoured trivalent Np too much, by up to 0.25 eV per atom, which bears on the energy above the hull.", "The formation energy is relative to bcc K, hcp Cd, Np's fitted energy and solid Br₂.", "Our list of phases has no other structure of this formula, so none was compared.", "The moments on neptunium are the spins alone, without the orbital moment, which opposes the spin and is usually as large or larger. The real moments on neptunium, and their order, may be quite different, or they may vanish.", "Neptunium has no stable isotope, so this crystal is radioactive.", "The formation energy isn't corrected for spin–orbit coupling.", "In our tests on NpO₂ and PuO₂, the gap in r²SCAN+U was 0.9 to 1.4 eV too narrow (against the measured gaps in McCleskey et al., J. Appl. Phys. 113, 013515, 2013).", "With spin–orbit coupling a gap in r²SCAN+U is usually too narrow, so it needn't be nearer the real one than the gap without.", "r²SCAN+U can choose the wrong magnetic order, or give one to a crystal that really has none."], "caution": "Some of these results are doubtful; see the notes after them.", "structure": {"cell": {"a": 7.365, "c": 14.178}, "sites": [["K", "2b", 0, 0, 0], ["Cd", "2c", "1/3", "2/3", 0.25], ["Np", "2d", "2/3", "1/3", 0.25], ["Br", "12i", 0.0126, 0.3721, 0.1351]], "relaxed_in": "r²SCAN+U (U = 1 eV on Np)", "before_relaxation": {"source": "a calculated one from the Alexandria database", "space_group": "P-31c", "cell": {"a": 7.435, "c": 14.421}, "sites": [["K", "2b", 0, 0, 0], ["Cd", "2c", "1/3", "2/3", 0.25], ["Np", "2d", "2/3", "1/3", 0.25], ["Br", "12i", 0.0073, 0.3727, 0.1372]]}}, "values": {"formation_energy_eV_per_atom": -1.66, "energy_above_hull_meV_per_atom": 34, "band_gap_eV": 2.57, "gap_is_direct": true, "least_direct_gap_eV": 2.57, "density_g_per_cm3": 4.33, "volume_Å3_per_atom": 37.0, "magnetic_order": "ferromagnetic", "kind_of_order_is_decided_in_this_method": false, "net_moment_μB_per_formula_unit": 4.0, "band_gap_with_spin_orbit_eV": 2.25, "dimensions_of_bonding": 3, "is_polar": false, "nearest_neighbours_Å": {"Cd–Br": 2.8, "Np–Br": 2.92, "K–Br": 3.31}, "neighbours": {"K": "6 Br at 3.31 Å [KBr₆ octahedron]", "Cd": "6 Br at 2.80 Å [CdBr₆ octahedron, angles 86 to 96°]", "Np": "6 Br at 2.92 Å [NpBr₆ octahedron, angles 82 to 96°]", "Br": "1 Cd at 2.80 Å, 1 Np at 2.92 Å and 1 K at 3.31 Å"}, "lowest_mixture_of_other_formulas": [{"formula": "K2NpBr5", "space_group": "Pnma", "share_of_atoms": 0.444, "formation_energy_eV_per_atom": -2.023, "structure_is_by_analogy": true}, {"formula": "CdBr2", "space_group": "P6_3mc", "share_of_atoms": 0.333, "formation_energy_eV_per_atom": -1.066, "structure_is_from": "the Materials Project"}, {"formula": "NpBr3", "space_group": "P6_3/m", "share_of_atoms": 0.222, "formation_energy_eV_per_atom": -1.975, "structure_is_from": "the Materials Project"}], "energy_above_that_mixture_meV_per_atom": 34}, "notes_on_the_results": {"notes": ["Through its 6 Br, Cd shares edges with 3 Np. Through its 6 Br, Np shares edges with 3 Cd. That count leaves out K.", "The magnetic order is undecided, since the lowest states are too close to rank with confidence. The spins lie 7.3 Å or more apart and hardly couple, so they would be paramagnetic at all but the lowest temperatures.", "An order of the f orbitals strains the crystal by up to 0.8% and shifts atoms by up to 0.04 Å, which is averaged out in the structure that is given.", "Occupations of the f shells' natural orbitals, out of 1 for each spin, with U = 1 eV on Np: Np, majority 1.00 × 4, 0.04, 0.03, 0.01 and minority 0.04, 0.03 × 2, 0.01 × 3, 0.00. These 5f orbitals are found without spin–orbit coupling, which would mix them, so the real states are combinations of them.", "The electrons with a U may settle in several states, and this is the lowest that a search found in this cell. The orbitals with a U have less symmetry than the starting structure, and the atoms were free to follow.", "The band gap is direct, at Γ. Both edges of the gap belong to the majority spin."]}, "run_times": {"relaxation_and_ground_state": ["The learned potential PET-OMat, first guess at the structure, which DFT may not use (18 atoms): 12 s on 4 vCPUs (AMD EPYC).", "r²SCAN+U single point, 14 runs (spin-polarised): from 31 s (18 atoms, 8 k-points, light settings) to 3.7 min (18 atoms, 16 k-points) on 4 vCPUs (Intel Xeon), summing to 24 min.", "r²SCAN+U single point, 5 runs (36 atoms, spin-polarised, light settings): from 26 s (6 k-points) to 1.8 min (9 k-points) on 16 vCPUs (Intel Xeon), summing to 4.8 min.", "r²SCAN+U search for the lowest filling of the orbitals, 3 runs (18 atoms, 4 k-points, spin-polarised, light settings): 31 s to 19 min each on 4 vCPUs (Intel Xeon), summing to 28 min.", "r²SCAN+U relaxation, 5 runs (18 atoms, spin-polarised): from 1.9 min (18 k-points, 4 steps) to 9.1 min (16 k-points, 11 steps) on 16 vCPUs (Intel Xeon), summing to 23 min.", "r²SCAN+U single point with band energies, 3 runs (18 atoms, spin-polarised): from 34 s (8 k-points, bands at 12 k-points) to 1.8 min (60 k-points, bands at 43 k-points) on 16 vCPUs (Intel Xeon), summing to 3.5 min.", "r²SCAN+U+SOC single point with band energies (18 atoms, 8 k-points, bands at 12 k-points): 4.4 min on 16 vCPUs (Intel Xeon).", "r²SCAN+U+SOC single point with band energies (18 atoms, 8 k-points, with a search for the band edges over many further k-points): 17 min on 32 vCPUs (Intel Xeon).", "Together these used 22 vCPU-hours."]}}